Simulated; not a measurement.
{"molecule": "Pt(CO)3(NH3)", "what": "The cross section and rate for the ionisation of amminetricarbonylplatinum by electrons, with its polarisability, in the gas", "formula": "C3H3NO3Pt", "ligands": {"CO": "carbonyl", "NH3": "ammine"}, "about": "Each species is calculated as one molecule in vacuum, in its lowest form found. Molecules are chosen to fill series, and some have never been made.", "series": ["The ions of M(CO)3(NH3), in the gas", "The ions of Pt(CO)3L (L neutral), in the gas"], "method": {"structure": "The lowest form found of the neutral, a singlet, from starts that the learned potential OrbMol-v2 proposed. It was relaxed in ωB97X-D3(BJ), in PySCF.", "cross_section": "The binary-encounter-Bethe (BEB) model of Kim and Rudd (Phys. Rev. A 50, 3954), a formula with no fitted constant, on the binding and kinetic energies of Hartree–Fock orbitals from PySCF 2.15.1. Those are in def2-TZVP. The level with the largest share (91%) of the orbital that ωB97X-D3(BJ)'s ion lacks is moved to ωB97M-V's vertical ionisation energy, as is any that lies above that, and the others keep Hartree–Fock's energies, which are often too deep. The rates depend strongly on those levels, so they're rougher than the peak. It's the total over all the ions that a collision gives, but leaves out excitation followed by autoionisation. Orbitals of like energies are listed together. Atoms beyond Ne have that basis uncontracted, and SBKJC core potentials, after Huo and Kim (Chem. Phys. Lett. 319, 576). Ionisation from those cores is left out.", "on_G₀W₀'s_levels": "The same sum, on ωB97X-D3(BJ)'s orbitals in that basis, with their binding energies from PySCF's G₀W₀ (density-fitted, by analytic continuation), and with no level moved. Each estimates a band of the photoelectron spectrum, without spin–orbit coupling, though beyond about 20 eV a real band often breaks up into satellites. Levels that DFT puts deeper than 40 eV only keep DFT's energies, and are marked so. A level's make-up is Löwdin's, in the free atoms' orbitals.", "dipole_and_polarisability": "ωB97M-V without its VV10 term, in PySCF, with all electrons in x2c-TZVPPall and diffuse functions. The polarisability is the electronic part alone, from the dipole in small static fields."}, "checks_against_measurements": ["On 1 measured peak cross section of a transition metal's compound, BEB on Hartree–Fock's levels is off by 0.30 Å² (2.0%), but that is too few to judge. BEB on G₀W₀'s levels is off by 9.7%.", "The rates, and the cross sections away from the peak, aren't checked.", "On 23 measured first photoelectron bands of transition metals' compounds (mostly closed shells), G₀W₀ is off by a mean of 0.25 eV (2.6%) and at most 0.7 eV, which passes the limit of 5% that was set beforehand. Their deeper levels aren't checked.", "On 16 measured polarisabilities (of hydrides, halides, three metallocenes and OsO4), ωB97M-V is off by a mean of 0.31 Å³ (3.6%), which passes the limit of 6% that was set beforehand, as do its trends. It had no case like this one, so this counts as unchecked."], "vertical_ionisation_energy_eV": {"ωB97M-V": 8.33, "PBE0-D3(BJ)": 8.4, "r²SCAN-D4": 8.42, "B2GP-PLYP-D3(BJ)": 8.64, "CCSD(T)": 8.47}, "Hartree–Fock_orbitals_[binding_eV,kinetic_eV,electrons]": [[9.3, 52.6, 4], [9.5, 57.2, 2, "moved to the ionisation energy"], [11.7, 60.9, 4], [14.1, 41.9, 2], [17.2, 52.6, 12], [18.1, 52.4, 4], [18.5, 35.9, 4], [19.0, 51.3, 2], [21.7, 68.7, 4], [22.2, 61.0, 2], [32.4, 49.1, 2], [40.8, 77.7, 6], [70.8, 63.7, 6], [120.7, 49.0, 2], [309.7, 436.2, 6], [424.3, 601.9, 2], [561.7, 794.4, 6]], "BEB_cross_section_Å²": {"10 eV": 0.377, "12 eV": 1.15, "15 eV": 2.53, "20 eV": 5.14, "30 eV": 10.3, "50 eV": 15.1, "70 eV": 16.6, "100 eV": 16.7, "200 eV": 14.1, "500 eV": 8.7, "1000 eV": 5.39}, "its_peak": {"eV": 88, "Å²": 16.8}, "BEB_rate_coefficient_for_Maxwellian_electrons_m³_per_s": {"kT = 2 eV": {"value": 5.6e-16, "with_the_methods'_highest_and_lowest_ionisation_energies": [5.2e-16, 5.6e-16]}, "kT = 3 eV": {"value": 3.7e-15, "with_the_methods'_highest_and_lowest_ionisation_energies": [3.5e-15, 3.7e-15]}, "kT = 5 eV": {"value": 2.1e-14, "with_the_methods'_highest_and_lowest_ionisation_energies": [2.1e-14, 2.1e-14]}, "kT = 10 eV": {"value": 1.1e-13, "with_the_methods'_highest_and_lowest_ionisation_energies": [1e-13, 1.1e-13]}}, "on_G₀W₀'s_levels": {"G₀W₀_levels_[binding_eV,kinetic_eV,electrons,make-up]": [[8.4, 54.9, 6, "51% Pt 5d"], [10.1, 61.3, 4, "84% Pt 5d"], [12.7, 42.5, 2, "69% N 2p, 22% Pt 5d"], [15.5, 53.6, 12, "62% O 2p, 29% C 2p"], [15.8, 54.7, 4, "35% O 2p, 25% Pt 5d"], [16.5, 57.3, 2, "47% O 2p"], [17.6, 36.8, 4, "65% N 2p, 31% H 1s"], [18.7, 67.4, 4, "45% O 2p, 24% C 2s"], [19.0, 55.8, 2, "31% C 2s, 26% O 2p"], [28.6, 50.0, 2, "60% N 2s, 36% H 1s"], [34.5, 78.9, 6, "57% O 2s"], [63.5, 64.4, 6, "98% Pt 5p", "DFT's"], [109.3, 50.2, 2, "96% Pt 5s", "DFT's"], [283.0, 435.4, 6, "99% C 1s", "DFT's"], [393.1, 601.4, 2, "100% N 1s", "DFT's"], [525.0, 793.7, 6, "100% O 1s", "DFT's"]], "BEB_cross_section_Å²": {"10 eV": 0.664, "12 eV": 1.82, "15 eV": 3.52, "20 eV": 7.22, "30 eV": 13.1, "50 eV": 18.3, "70 eV": 19.7, "100 eV": 19.7, "200 eV": 16.3, "500 eV": 9.94, "1000 eV": 6.12}, "its_peak": {"eV": 82, "Å²": 19.9}, "BEB_rate_coefficient_for_Maxwellian_electrons_m³_per_s": {"kT = 2 eV": 8.8e-16, "kT = 3 eV": 5.5e-15, "kT = 5 eV": 2.9e-14, "kT = 10 eV": 1.4e-13}, "agreement": "Its first level, at 8.33 eV, is 1% below ωB97M-V's vertical ionisation energy without its spin–orbit shift. Its peak is 18% above that on Hartree–Fock's levels, and its rate at kT = 3 eV is 47% above theirs."}, "in_ωB97M-V": {"dipole_moment_D": 4.55, "mean_polarisability_Å³": 14.5}, "atoms_in_ωB97X-D3(BJ)_Å": "Pt 0.000 0.000 0.000; C -0.192 -0.386 -1.892; O -0.264 -0.526 -3.020; C -1.150 1.396 0.703; O -1.772 2.279 1.063; C 1.805 -0.068 0.710; O 2.881 -0.028 1.078; N -1.008 -2.050 1.033; H -0.506 -2.879 0.741; H -1.976 -2.151 0.754; H -0.972 -1.995 2.043", "run_times": ["ωB97X-D3(BJ) relaxations of a neutral species, with its vibrations, and its single points in four functionals and with spin–orbit coupling, and its ions at that structure, its Hartree–Fock orbitals and its dipole in small fields, in PySCF (11 atoms): 1,313 s on 8 vCPUs (AMD EPYC).", "ωB97X-D3(BJ) single points of a neutral and its cation, with the neutral's Hartree–Fock orbitals and G0W0 levels, in PySCF (11 atoms): 103 s on 8 vCPUs (AMD EPYC)."]}